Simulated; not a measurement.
{"formula": "Sc3OsO", "space_group": "Cmcm", "property": "orbital make-up of the electronic states", "method": {"name": "r²SCAN, with Löwdin's projections of the states", "program": "our DFT code", "known_error": "In our tests on 61 crystals, our DFT code and VASP agreed within 0.05 eV on a centre and 1 point on a share nine times in ten, but another choice of orbitals often changes a share by 10 to 60% of itself, and typically moves a centre by 0.1 eV, or by 0.3 for an early metal's d and 0.7 for a metal's p."}, "notes": ["Our DFT code projects the states on free atoms' orbitals, made orthogonal by Löwdin's method, and our own script averages over energy, so counts and shares are approximate.", "A shell's centre is the mean energy of the middle 80% of its filled states, over all its element's atoms, and its marks are the means around their 10% and 90% points. Its count includes its share of the bonds, so a formally empty shell has one too.", "What a shell has below the lowest energy that is counted, as in the 2s bands of N, O and F, is left out, so its count can be short.", "Energies are from the Fermi level, and states are counted down to −12 eV. A shell may have gaps between its marks, so its centre is a mean and needn't be a level. Weight in a distant band can pull a mark far out, and the centre too.", "Densities of states are of both spins, and are converged to about 5%, except beside narrow peaks and in dips. Those at the Fermi level are averaged over about 0.1 eV, so beside a steep edge they take in its tail.", "The rest of the states lies in shells that aren't named, such as most elements' outer s, or in no orbital, as between the atoms. Most metals' empty p shells aren't projected on, so their neighbours' counts and shares take in part of that weight.", "The d shell of Sc is wide enough to take in part of the neighbours' states, so its weight in the filled states and at the Fermi level can be too high.", "These states are calculated without spin–orbit coupling, which would split Os 5d."], "values": {"filled_shells": {"Sc 3d": {"electrons_per_atom": 1.8, "centre_eV": -2.24, "lower_mark_eV": -5.8, "upper_mark_eV": -0.3}, "Os 5d": {"electrons_per_atom": 7.3, "centre_eV": -2.29, "lower_mark_eV": -3.0, "upper_mark_eV": -1.3}, "O 2p": {"electrons_per_atom": 5.0, "centre_eV": -6.12, "lower_mark_eV": -6.7, "upper_mark_eV": -4.9}}, "states_at_the_fermi_level_per_eV_per_atom": 0.69, "mean_states_per_eV_per_atom_in_ranges_from_the_fermi_level": {"−1.5 to 0 eV": 0.51, "−0.3 to 0 eV": 0.54, "0 to 0.3 eV": 0.52, "0 to 1.5 eV": 0.58}, "shares_at_the_fermi_level_percent": {"Sc 3d": 70, "Os 5d": 8, "O 2p": 1, "the rest": 21}, "states_at_the_fermi_level_per_eV_per_atom_of_its_element": {"Sc 3d": 0.81, "Os 5d": 0.27, "O 2p": 0.03}}, "structure": {"cell": {"a": 3.301, "b": 11.632, "c": 8.346}, "sites": [["Sc", "4c", 0, 0.0517, 0.25], ["Sc", "8f", 0, 0.3644, 0.0552], ["Os", "4c", 0, 0.7352, 0.25], ["O", "4a", 0, 0, 0]], "relaxed_in": "r²SCAN", "starting_structure": "a calculated one from the Alexandria database"}, "ground_state": {"method": "r²SCAN", "program": "our DFT code", "energy_above_hull_meV_per_atom": 35, "magnetic_order": "none"}, "notes_on_the_results": {"notes": ["Within 1.5 eV of the Fermi level the density of states, per eV and atom and averaged over about 0.1 eV, is highest (1.03) at +0.60 eV. It stays above half of that from +0.33 to +0.78 eV. Within 1.5 eV of the Fermi level it is lowest (0.28) at +1.10 eV."]}, "run_times": {"this_property": ["Our DFT code, r²SCAN single point with density of states (10 atoms, 605 k-points, 3,528-point k-mesh for the density of states): 52 s on 16 vCPUs (Intel Xeon)."]}}